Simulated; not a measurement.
{"formula": "RbMnF3", "space_group": "Pm-3m", "property": "relaxed structure and ground state", "method": {"name": "PBE", "program": "dft", "in_general": "The crystal is relaxed with density functional theory in a plane-wave PAW code, using PBE, a GGA functional, with spin. DFT starts from a learned potential's guess (PET-MAD or PET-OMat) where that lies near the starting structure, and from the starting structure too where the guess goes far. A few collinear magnetic orders are tried wherever a moment survives, and the relaxation keeps the starting symmetry unless such an order lowers it. All this is at 0 K, for perfectly ordered crystals, without zero-point energy, spin–orbit coupling, a Hubbard U or long-range dispersion forces."}, "structure": {"cell": {"a": 4.301}, "sites": [["Rb", "1a", 0, 0, 0], ["Mn", "1b", 0.5, 0.5, 0.5], ["F", "3c", 0, 0.5, 0.5]], "relaxed_in": "PBE", "starting_structure": "a calculated one from the Materials Project", "before_relaxation": {"space_group": "Pm-3m", "cell": {"a": 4.232}, "sites": [["Rb", "1a", 0, 0, 0], ["Mn", "1b", 0.5, 0.5, 0.5], ["F", "3c", 0, 0.5, 0.5]]}}, "values": {"volume_Å3_per_atom": 15.92, "density_g_per_cm3": 4.12, "formation_energy_eV_per_atom": -2.553, "band_gap_eV": 2.83, "least_direct_gap_eV": 2.97, "magnetic_order": "antiferromagnetic", "net_spin_moment_μB_per_formula_unit": 0.0, "largest_atomic_spin_moment_μB": 4.17}, "notes_on_the_results": {"notes": ["Relaxed RbMnF₃: space group Pm-3m, 5 atoms in the primitive cell, 15.92 Å³ per atom, 4.12 g/cm³", "Neighbours: Rb has 12 F at 3.04 Å [RbF₁₂ cuboctahedron]. Mn has 6 F at 2.15 Å [MnF₆ octahedron]. F has 2 Mn at 2.15 Å (180° apart) and 4 Rb at 3.04 Å. The shortest Rb–Mn distance is 3.73 Å.", "Formation energy: −2.553 eV per atom, from bcc Rb (space group Im-3m), α-Mn (space group I-43m, taken as ferrimagnetic, unlike the real metal) and F₂ molecules.", "Magnetism: antiferromagnetic, with no net moment. Spins are opposed in all of the Mn–Mn pairs at 4.30 Å and in none at 6.08 Å. The spins form alternating (111) layers, 2.5 Å apart. The pairs that F bridges at over 140° are Mn–F–Mn at 4.30 Å (180°), all opposed. The moments within atomic spheres, whose radii are about 0.4 of each atom's shortest bond and so grow with it, are Mn ±4.17 μB.", "This is the lowest state found from four collinear starts. On the structure relaxed from parallel spins, rougher runs with fewer k-points give the states these energies in meV per Mn, by the share of Mn–Mn pairs that are opposed: this order (all at 4.30 Å), −63; 2/3 at 4.30 Å, −44; 1/3 at 4.30 Å, −23; parallel, 0. With the full k-points, and relaxed only where that promised a gain, this state lies 63 meV per Mn below parallel spins. This order promised next to none, so its structure is the one to which the parallel start relaxed.", "Band gap (PBE): 2.83 eV, indirect. The least direct gap is 2.97 eV. That is in the zone of the magnetic cell, which is twice as large as the crystal's primitive cell and folds its bands."]}, "run_times": {"this_calculation": ["PBE single point, 9 runs (spin-polarised): from 1 s (5 atoms, 108 k-points) to 6 s (10 atoms, 6×6×6 k-mesh) on 4 vCPUs (AMD EPYC), summing to 26 s.", "PBE relaxation (5 atoms, 108 k-points, spin-polarised, 4 steps): 5 s on 4 vCPUs (AMD EPYC).", "PBE single point with band energies, 2 runs (10 atoms, 6×6×6 k-mesh, spin-polarised): 7 s (bands at 12 k-points) and 21 s (bands at 32 k-points) on 4 vCPUs.", "Together these used 3.9 vCPU-minutes."]}}